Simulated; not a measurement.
{"material": "Sr₀.₅Pb₀.₅Hf₀.₂₅Ti₀.₇₅O₃/LaScO₃ on La₀.₅Y₀.₅Al₀.₂₅Sc₀.₇₅O₃(001)", "family": "junctions of perovskite oxides", "design": {"substrate": "La0.5Y0.5Al0.25Sc0.75O3", "face": "001", "first": "Sr0.5Pb0.5Hf0.25Ti0.75O3", "second": "LaScO3"}, "junction": "Sr₀.₅Pb₀.₅Hf₀.₂₅Ti₀.₇₅O₃/LaScO₃ on La₀.₅Y₀.₅Al₀.₂₅Sc₀.₇₅O₃(001)", "structure": "perovskite", "substrate": "La₀.₅Y₀.₅Al₀.₂₅Sc₀.₇₅O₃", "face": "(001)", "method": {"program": "dft", "version": "0.2.0 for most permittivities and relaxations of superlattices", "settings": "PAW at 520 eV. Each layer is relaxed in r²SCAN as a strained bulk crystal. Its band edges are those of a dielectric-dependent hybrid, which is PBE0 with its share of exact exchange set once to the inverse of the layer's electronic permittivity in r²SCAN. r²SCAN adds the shifts from a finer k-mesh and from spin–orbit coupling. The potentials at the atoms of an r²SCAN superlattice line up the two layers, whose middles are held while the interfaces relax, and the barriers are the mean of its two interfaces'."}, "check_against_measurements": {"summary": "The barrier for holes was compared with five measured junctions (Schafranek et al., 2011; Treske et al., 2015; Baniecki et al., 2017; Kim et al., 2019; Hoffmann et al., 2026), which are too few for a verdict. Two of the five are photoemission values that their authors think 0.3 and 0.4 eV too small, and two more junctions were left out since laboratories disagree. Its mean error was 0.58 eV in a value, more than the measured values' mean size of 0.34 eV, and 0.43 eV in a change between two junctions, which beats predicting no change (0.73 eV) only through one of the five. Two barriers calculated as 1.1 eV were measured as 0.16 and 0.30 eV, and one calculated as −0.54 eV as 0.15 eV. HSE06, which hadn't been chosen beforehand, did better on the same five, with 0.37 eV in a value and 0.16 eV in a change. The barrier for electrons did worse than predicting no change, with a mean error of 1.2 eV on six junctions, whose values were derived from valence offsets and gaps, or from tunnelling fits that their authors call underestimates (Kim et al., 2017 and 2019; Cho et al., 2021). Alloys and the gaps are unchecked.", "properties": {"barrier for holes": {"bar": "missed, with too few cases, an error in a change of 0.43 eV, against a bar of 0.35 and 0.73 for predicting no change, and an error in a value of 0.58 eV, against a bar of 0.17", "least_change_taken_as_resolved": "0.75 eV"}}, "failed": {"barrier for electrons": "an error in a change of 0.83 eV, against a bar of 0.13 and 0.27 for predicting no change"}}, "warnings": "An alloy is one small ordered cell, the interfaces are undoped, and the atoms don't vibrate. Whether a layer could be grown, or would relax its strain, separate or take another structure, is untested. Each bulk layer keeps a centre of inversion, so a ferroelectric is calculated unpolarised. The superlattice's free planes can polarise. In five junctions with a titanate, barring their moves in the plane changed the r²SCAN line-up by up to 0.05 eV. Relaxed in the DFT code's r²SCAN, eleven alloys' lattice constants lay from 0.1% below to 0.8% above the interpolated ones, so an alloy's strains can be out by that much. Two B cations in equal amounts are in rock-salt order, whose gap may be far from a random alloy's. The layers share an AO plane at one interface and a BO₂ plane at the other, and the barriers are the mean of the two. Those planes leave no charge even where the cations' valences differ, so any electron gas is left out.", "definitions": "The barrier for electrons is the second layer's conduction edge less the first's, and that for holes is the first's valence edge less the second's. Of the four methods, the last is the result, and the only one that the check against measurements speaks of. The substrate only sets the lattice in the plane. Strain is positive under tension, against a lattice that in an alloy is interpolated linearly between calculated ones.", "barriers_from_the_first_layer_into_the_second_eV": {"r²SCAN": {"electrons": 2.324, "holes": 0.385}, "HSE06": {"electrons": 2.533, "holes": 0.683}, "dielectric-dependent hybrid": {"electrons": 2.673, "holes": 0.871}, "that hybrid with spin–orbit coupling": {"electrons": 2.694, "holes": 0.873}}, "calculated_alignment": "straddling (type I)", "layers": [{"material": "Sr₀.₅Pb₀.₅Hf₀.₂₅Ti₀.₇₅O₃", "is_an_ordered_model_of_an_alloy": true, "strains_along_the_cell_vectors_in_the_plane_percent": [-0.75, -0.75], "principal_strains_in_the_plane_percent": [-0.75, -0.75], "strain_along_the_growth_percent": 1.08, "mean_bonds_A": {"Hf–O": 2.061, "Ti–O": 1.969}, "mean_B_O_B_angles_degrees": {"in the plane": 166.7, "across the plane": 175.2}, "electronic_permittivity_r2scan": 6.07, "share_of_exact_exchange": 0.165, "orbitals_of_the_edges_r2scan": {"valence": {"O 2p": 0.747, "Pb 6s": 0.25}, "conduction": {"Ti 3d": 0.998}}, "gap_eV": {"r²SCAN": 1.789, "HSE06": 2.608, "dielectric-dependent hybrid": 2.667, "that hybrid with spin–orbit coupling": 2.645}, "structure_before_relaxing_A": {"symbols": ["O", "O", "O", "O", "O", "O", "O", "O", "O", "O", "O", "O", "Hf", "Ti", "Ti", "Ti", "Sr", "Pb", "Sr", "Pb"], "cell": [[5.565, 0.0, 0.0], [0.0, 5.565, 0.0], [0.0, 0.0, 7.965855]], "positions": [[1.252125, 1.530375, -0.199134], [4.034625, 1.252125, 0.199134], [1.530375, 4.312875, -0.199134], [4.312875, 4.034625, 0.199134], [0.278268, 0.0, 1.991464], [2.504232, 2.7825, 1.991464], [1.252125, 1.530375, 4.182061], [4.034625, 1.252125, 3.783794], [1.530375, 4.312875, 4.182061], [4.312875, 4.034625, 3.783794], [-0.278268, 0.0, 5.974392], [3.060768, 2.7825, 5.974392], [0.0, 0.0, 0.0], [2.7825, 2.7825, 0.0], [0.0, 0.0, 3.982928], [2.7825, 2.7825, 3.982928], [2.7825, 0.0, 1.991464], [0.0, 2.7825, 1.991464], [2.7825, 0.0, 5.974392], [0.0, 2.7825, 5.974392]]}, "structure_after_relaxing_A": {"symbols": ["O", "O", "O", "O", "O", "O", "O", "O", "O", "O", "O", "O", "Hf", "Ti", "Ti", "Ti", "Sr", "Pb", "Sr", "Pb"], "cell": [[5.565, 0.0, 0.0], [0.0, 5.565, 0.0], [0.007376, -0.017221, 8.015784]], "positions": [[1.200835, 1.65663, 7.949613], [3.869776, 1.170069, 0.037713], [1.7026, 4.37771, 7.978071], [4.37154, 3.891149, 0.066171], [0.079175, 0.010991, 2.064858], [2.696949, 2.768514, 2.021474], [1.4752, 1.30414, 4.065478], [4.220781, 1.427655, 3.965271], [1.351595, 4.120124, 4.050513], [4.097176, 4.243639, 3.950307], [5.4932, -0.028212, 5.950926], [2.875427, 2.779265, 5.99431], [-0.0, 0.0, -0.0], [2.7825, 2.7825, -0.0], [0.003688, -0.008611, 4.007892], [2.786188, 2.773889, 4.007892], [2.785595, -0.012111, 2.074978], [0.034539, 2.771945, 2.061695], [2.786781, -0.00511, 5.940806], [-0.027163, 2.775834, 5.954089]]}}, {"material": "LaScO₃", "is_an_ordered_model_of_an_alloy": false, "strains_along_the_cell_vectors_in_the_plane_percent": [-2.93, -2.93], "principal_strains_in_the_plane_percent": [-2.93, -2.93], "strain_along_the_growth_percent": 2.55, "mean_bonds_A": {"Sc–O": 2.08}, "mean_B_O_B_angles_degrees": {"in the plane": 147.7, "across the plane": 151.8}, "electronic_permittivity_r2scan": 4.66, "share_of_exact_exchange": 0.215, "orbitals_of_the_edges_r2scan": {"valence": {"O 2p": 0.958, "Sc 3p": 0.005, "La 5p": 0.011, "La 5d": 0.019, "La 4f": 0.006}, "conduction": {"O 2p": 0.029, "Sc 3d": 0.633, "La 5d": 0.121, "La 4f": 0.216}}, "gap_eV": {"r²SCAN": 4.499, "HSE06": 5.824, "dielectric-dependent hybrid": 6.212, "that hybrid with spin–orbit coupling": 6.212}, "structure_before_relaxing_A": {"symbols": ["O", "O", "O", "O", "O", "O", "O", "O", "O", "O", "O", "O", "Sc", "Sc", "Sc", "Sc", "La", "La", "La", "La"], "cell": [[5.565, 0.0, 0.0], [0.0, 5.565, 0.0], [0.0, 0.0, 8.252969]], "positions": [[1.252125, 1.530375, -0.206342], [4.034625, 1.252125, 0.206342], [1.530375, 4.312875, -0.206342], [4.312875, 4.034625, 0.206342], [0.278226, 0.0, 2.063242], [2.504274, 2.7825, 2.063242], [1.252125, 1.530375, 4.332826], [4.034625, 1.252125, 3.920143], [1.530375, 4.312875, 4.332826], [4.312875, 4.034625, 3.920143], [-0.278226, 0.0, 6.189727], [3.060726, 2.7825, 6.189727], [0.0, 0.0, 0.0], [2.7825, 2.7825, 0.0], [0.0, 0.0, 4.126485], [2.7825, 2.7825, 4.126485], [2.7825, 0.0, 2.063242], [0.0, 2.7825, 2.063242], [2.7825, 0.0, 6.189727], [0.0, 2.7825, 6.189727]]}, "structure_after_relaxing_A": {"symbols": ["O", "O", "O", "O", "O", "O", "O", "O", "O", "O", "O", "O", "Sc", "Sc", "Sc", "Sc", "La", "La", "La", "La"], "cell": [[5.565, 0.0, 0.0], [0.0, 5.565, 0.0], [0.0, 0.0, 8.313471]], "positions": [[1.123554, 1.661292, 7.888526], [3.906054, 1.121208, 0.424945], [1.658946, 4.443792, 7.888526], [4.441446, 3.903708, 0.424945], [0.505308, 0.130013, 2.078368], [2.277192, 2.912513, 2.078368], [1.123554, 1.661292, 4.581681], [3.906054, 1.121208, 3.731791], [1.658946, 4.443792, 4.581681], [4.441446, 3.903708, 3.731791], [5.059692, -0.130013, 6.235103], [3.287808, 2.652487, 6.235103], [0.0, 0.0, -0.0], [2.7825, 2.7825, -0.0], [0.0, 0.0, 4.156736], [2.7825, 2.7825, 4.156736], [2.845776, -0.208263, 2.078368], [-0.063276, 2.574237, 2.078368], [2.719224, 0.208263, 6.235103], [0.063276, 2.990763, 6.235103]]}}], "superlattice": {"thicknesses_A": {"LaScO₃": 22.9, "Sr₀.₅Pb₀.₅Hf₀.₂₅Ti₀.₇₅O₃": 26.1}, "atoms_held": [1, 3, 6, 8, 11, 14, 17, 20, 23, 26, 29, 31, 34, 36, 39, 42, 45, 48, 51, 53, 56, 59, 63, 66, 70, 73, 76, 79, 82, 85, 89, 92, 95, 98, 102, 105, 108, 111, 115, 118], "structure_before_relaxing_A": {"symbols": ["O", "O", "O", "O", "O", "O", "O", "O", "O", "O", "O", "O", "O", "O", "O", "O", "O", "O", "O", "O", "O", "O", "O", "O", "O", "O", "O", "O", "O", "O", "O", "O", "O", "Sc", "Sc", "Sc", "Sc", "Sc", "Sc", "Sc", "Sc", "Sc", "Sc", "Sc", "La", "La", "La", "La", "La", "La", "La", "La", "La", "La", "La", "O", "O", "O", "O", "O", "O", "O", "O", "O", "O", "O", "O", "O", "O", "O", "O", "O", "O", "O", "O", "O", "O", "O", "O", "O", "O", "O", "O", "O", "O", "O", "O", "O", "O", "O", "O", "O", "O", "O", "Hf", "Hf", "Hf", "Ti", "Ti", "Ti", "Ti", "Ti", "Ti", "Ti", "Ti", "Ti", "Ti", "Sr", "Sr", "Sr", "Pb", "Pb", "Pb", "Sr", "Sr", "Sr", "Sr", "Pb", "Pb", "Pb"], "cell": [[5.565, 0.0, 0.0], [0.0, 5.565, 0.0], [0.023972, -0.055968, 48.913343]], "positions": [[1.147526, 1.605324, 48.488398], [1.123554, 1.661292, 7.888526], [1.123554, 1.661292, 16.201997], [3.906054, 1.121208, 8.738416], [3.906054, 1.121208, 17.051887], [1.682918, 4.387824, 48.488398], [1.658946, 4.443792, 7.888526], [1.658946, 4.443792, 16.201997], [4.441446, 3.903708, 8.738416], [4.441446, 3.903708, 17.051887], [0.505308, 0.130013, 2.078368], [0.505308, 0.130013, 10.391839], [0.505308, 0.130013, 18.70531], [2.277192, 2.912513, 2.078368], [2.277192, 2.912513, 10.391839], [2.277192, 2.912513, 18.70531], [1.123554, 1.661292, 4.581681], [1.123554, 1.661292, 12.895152], [1.123554, 1.661292, 21.208623], [3.906054, 1.121208, 3.731791], [3.906054, 1.121208, 12.045262], [3.906054, 1.121208, 20.358733], [1.658946, 4.443792, 4.581681], [1.658946, 4.443792, 12.895152], [1.658946, 4.443792, 21.208623], [4.441446, 3.903708, 3.731791], [4.441446, 3.903708, 12.045262], [4.441446, 3.903708, 20.358733], [5.059692, 5.434987, 6.235103], [5.059692, 5.434987, 14.548574], [3.287808, 2.652487, 6.235103], [3.287808, 2.652487, 14.548574], [3.287808, 2.652487, 22.862045], [0.0, 0.0, -0.0], [5.565, 0.0, 8.313471], [5.565, 0.0, 16.626942], [2.7825, 2.7825, 8.313471], [2.7825, 2.7825, 16.626942], [5.565, 0.0, 4.156736], [5.565, 0.0, 12.470207], [5.565, 0.0, 20.783678], [2.7825, 2.7825, 4.156736], [2.7825, 2.7825, 12.470207], [2.7825, 2.7825, 20.783678], [2.845776, 5.356737, 2.078368], [2.845776, 5.356737, 10.391839], [2.845776, 5.356737, 18.70531], [5.501724, 2.574237, 2.078368], [5.501724, 2.574237, 10.391839], [5.501724, 2.574237, 18.70531], [2.719224, 0.208263, 6.235103], [2.719224, 0.208263, 14.548574], [0.063276, 2.990763, 6.235103], [0.063276, 2.990763, 14.548574], [0.063276, 2.990763, 22.862045], [1.195303, 1.669546, 24.79982], [1.202679, 1.652325, 32.815604], [1.210055, 1.635104, 40.831388], [3.87162, 1.165764, 24.903704], [3.878996, 1.148543, 32.919488], [3.886372, 1.131322, 40.935272], [3.869776, 1.170069, 0.037713], [1.697068, 4.390626, 24.828278], [1.704444, 4.373405, 32.844062], [1.71182, 4.356184, 40.859846], [4.373384, 3.886844, 24.932162], [4.38076, 3.869623, 32.947946], [4.388136, 3.852402, 40.96373], [4.37154, 3.891149, 0.066171], [0.081019, 0.006686, 26.930849], [0.088395, -0.010535, 34.946633], [0.095771, -0.027756, 42.962417], [2.698793, 2.764209, 26.887465], [2.706169, 2.746988, 34.903249], [2.713545, 2.729767, 42.919033], [1.477044, 1.299835, 28.931469], [1.48442, 1.282614, 36.947253], [1.491796, 1.265393, 44.963037], [4.222625, 1.42335, 28.831262], [4.230001, 1.406129, 36.847046], [4.237377, 1.388908, 44.86283], [1.353439, 4.115819, 28.916504], [1.360815, 4.098598, 36.932288], [1.368191, 4.081377, 44.948072], [4.09902, 4.239334, 28.816298], [4.106396, 4.222113, 36.832082], [4.113772, 4.204892, 44.847866], [5.487668, -0.015296, 22.801133], [5.495044, -0.032517, 30.816917], [5.50242, 5.515262, 38.832701], [5.509796, 5.498041, 46.848485], [2.877271, 2.77496, 30.860301], [2.884647, 2.757739, 38.876085], [2.892023, 2.740518, 46.891869], [5.566844, -0.004305, 24.865991], [5.57422, -0.021526, 32.881775], [5.581596, -0.038747, 40.897559], [2.784344, 2.778195, 24.865991], [2.79172, 2.760974, 32.881775], [2.799096, 2.743753, 40.897559], [2.7825, 2.7825, -0.0], [5.570532, -0.012916, 28.873883], [5.577908, -0.030137, 36.889667], [5.585284, -0.047358, 44.905451], [2.788032, 2.769584, 28.873883], [2.795408, 2.752363, 36.889667], [2.802784, 2.735142, 44.905451], [2.787439, -0.016416, 26.940969], [2.794815, -0.033637, 34.956753], [2.802191, 5.514142, 42.972537], [0.036383, 2.76764, 26.927686], [0.043759, 2.750419, 34.94347], [0.051135, 2.733198, 42.959254], [2.781249, 0.007806, 22.791013], [2.788625, -0.009415, 30.806797], [2.796001, -0.026636, 38.822581], [2.803377, -0.043857, 46.838365], [5.539681, 2.771529, 30.82008], [5.547057, 2.754308, 38.835864], [5.554433, 2.737087, 46.851648]]}, "structure_after_relaxing_A": {"symbols": ["O", "O", "O", "O", "O", "O", "O", "O", "O", "O", "O", "O", "O", "O", "O", "O", "O", "O", "O", "O", "O", "O", "O", "O", "O", "O", "O", "O", "O", "O", "O", "O", "O", "Sc", "Sc", "Sc", "Sc", "Sc", "Sc", "Sc", "Sc", "Sc", "Sc", "Sc", "La", "La", "La", "La", "La", "La", "La", "La", "La", "La", "La", "O", "O", "O", "O", "O", "O", "O", "O", "O", "O", "O", "O", "O", "O", "O", "O", "O", "O", "O", "O", "O", "O", "O", "O", "O", "O", "O", "O", "O", "O", "O", "O", "O", "O", "O", "O", "O", "O", "O", "Hf", "Hf", "Hf", "Ti", "Ti", "Ti", "Ti", "Ti", "Ti", "Ti", "Ti", "Ti", "Ti", "Sr", "Sr", "Sr", "Pb", "Pb", "Pb", "Sr", "Sr", "Sr", "Sr", "Pb", "Pb", "Pb"], "cell": [[5.565, 0.0, 0.0], [0.0, 5.565, 0.0], [0.023972, -0.055968, 48.913343]], "positions": [[1.261926, 1.587957, 48.777755], [1.123554, 1.661292, 7.888526], [1.121744, 1.662554, 16.198995], [3.906054, 1.121208, 8.738416], [3.90093, 1.117602, 17.049885], [1.7316, 4.318916, 48.78366], [1.658946, 4.443792, 7.888526], [1.657955, 4.44417, 16.202007], [4.441446, 3.903708, 8.738416], [4.441395, 3.903751, 17.056765], [0.440052, 0.100911, 2.082462], [0.505308, 0.130013, 10.391839], [0.493641, 0.130544, 18.691155], [2.348051, 2.864581, 2.039497], [2.277192, 2.912513, 10.391839], [2.290748, 2.899676, 18.694518], [1.109378, 1.672397, 4.544635], [1.123554, 1.661292, 12.895152], [1.07682, 1.691508, 21.142794], [3.886829, 1.100045, 3.731711], [3.906054, 1.121208, 12.045262], [3.896817, 1.11715, 20.369698], [1.673524, 4.452804, 4.537916], [1.658946, 4.443792, 12.895152], [1.617555, 4.40206, 21.117564], [4.460191, 3.878752, 3.730191], [4.441446, 3.903708, 12.045262], [4.439481, 3.884859, 20.419006], [5.062308, 5.430572, 6.22995], [5.059692, 5.434987, 14.548574], [3.282686, 2.648774, 6.22453], [3.287808, 2.652487, 14.548574], [3.179564, 2.745366, 22.918888], [0.026453, -0.061859, 0.021002], [5.565, 0.0, 8.313471], [5.560371, 0.002375, 16.621023], [2.7825, 2.7825, 8.313471], [2.784144, 2.781886, 16.623091], [5.549512, -0.00427, 4.149954], [5.565, 0.0, 12.470207], [5.580816, -0.001458, 20.750935], [2.794592, 2.778518, 4.139777], [2.7825, 2.7825, 12.470207], [2.754592, 2.77276, 20.758633], [2.81669, 5.375638, 2.036427], [2.845776, 5.356737, 10.391839], [2.837585, 5.35806, 18.710049], [5.518953, 2.582855, 2.047716], [5.501724, 2.574237, 10.391839], [5.501148, 2.581667, 18.715369], [2.71585, 0.203763, 6.219605], [2.719224, 0.208263, 14.548574], [0.063916, 2.984852, 6.221984], [0.063276, 2.990763, 14.548574], [0.05557, 2.990724, 22.767123], [1.212236, 1.648126, 24.557751], [1.202679, 1.652325, 32.815604], [1.198024, 1.648043, 40.811804], [3.871216, 1.195693, 25.065325], [3.878996, 1.148543, 32.919488], [3.885083, 1.147111, 40.952167], [3.954004, 1.250757, 0.358209], [1.59255, 4.312866, 24.636317], [1.704444, 4.373405, 32.844062], [1.703161, 4.360789, 40.846559], [4.336177, 3.928119, 25.0643], [4.38076, 3.869623, 32.947946], [4.358105, 3.879254, 40.990206], [4.313007, 3.946231, 0.407847], [0.209061, -0.100494, 26.932724], [0.088395, -0.010535, 34.946633], [0.152258, 0.069719, 42.979305], [2.579531, 2.782704, 26.901846], [2.706169, 2.746988, 34.903249], [2.643889, 2.747269, 42.935892], [1.459827, 1.271458, 28.973765], [1.48442, 1.282614, 36.947253], [1.43477, 1.397403, 45.057121], [4.191278, 1.329356, 28.780287], [4.230001, 1.406129, 36.847046], [4.179057, 1.403405, 44.803311], [1.384284, 4.095101, 28.984296], [1.360815, 4.098598, 36.932288], [1.419716, 4.198108, 45.032802], [4.13974, 4.145172, 28.755594], [4.106396, 4.222113, 36.832082], [4.136963, 4.220925, 44.828531], [5.206526, -0.109005, 22.856189], [5.451614, -0.104203, 30.815273], [5.50242, 5.515262, 38.832701], [5.37806, 5.643176, 46.855535], [2.929293, 2.760659, 30.87061], [2.884647, 2.757739, 38.876085], [3.025927, 2.710894, 46.950968], [5.540011, 0.07209, 24.865733], [5.57422, -0.021526, 32.881775], [5.587359, -0.053425, 40.914843], [2.82779, 2.816589, 24.821327], [2.79172, 2.760974, 32.881775], [2.801037, 2.737093, 40.889763], [2.747207, 2.765935, -0.012616], [5.578529, 0.084831, 28.877899], [5.577908, -0.030137, 36.889667], [5.580796, -0.151242, 44.961944], [2.753322, 2.835022, 28.850728], [2.795408, 2.752363, 36.889667], [2.842796, 2.670989, 44.902636], [2.785648, -0.003292, 26.969919], [2.794815, -0.033637, 34.956753], [2.811945, 5.465233, 42.974632], [0.006136, 2.90635, 26.969786], [0.043759, 2.750419, 34.94347], [0.107744, 2.621682, 42.969909], [2.736177, 0.168711, 22.802976], [2.786074, 0.022915, 30.822347], [2.796001, -0.026636, 38.822581], [2.802547, -0.057042, 46.864121], [5.48406, 2.850702, 30.84572], [5.547057, 2.754308, 38.835864], [5.615511, 2.573519, 46.882499]]}}, "run_times": ["r²SCAN relaxation of a strained layer in the DFT code, 4 runs (20 atoms): 61 to 83 s each on 16 vCPUs (Intel Xeon).", "r²SCAN bands and permittivity of a strained layer in the DFT code, 2 runs (20 atoms): 68 to 216 s each on 16 vCPUs (AMD EPYC, Intel Xeon).", "r²SCAN, HSE06, dielectric-dependent hybrid and spin–orbit levels of a strained layer in the DFT code, 2 runs (20 atoms): 132 to 174 s each on 16 vCPUs (AMD EPYC).", "r²SCAN relaxation of the superlattice (120 atoms): 452 s on 16 vCPUs (Intel Xeon)."]}